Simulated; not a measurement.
{"formula": "Zn2GaV3O8", "space_group": "R-3", "property": "magnetic ordering temperature, exchange couplings and magnons", "method": {"name": "r²SCAN+U (U = 1 eV on V) fit to collinear orders' energies, with a classical Monte Carlo", "program": "The DFT code and UppASD 6.0.2", "known_error": "On oxides and fluorides with a U it was mostly too low, and came within a quarter of the measured ordering temperature for 7 of 9 in our first test but only 1 of 11 in a second, where it gave 0.1 to 2 times the measured one, and it was far too high for a ferromagnetic iodide."}, "notes": ["The couplings are from the energies of collinear orders, with the relaxed crystal held. 18 runs were made, in cells of up to 56 atoms. The k-meshes have 16 to 32 points.", "The magnons are from linear spin-wave theory without anisotropy.", "The Curie–Weiss temperature is much rougher than an ordering temperature, and can have the wrong sign where couplings compete.", "A coupling's neighbours are the number of such pairs that an atom of its first site has, on average.", "With the same couplings, quantum spins S would have mean-field and Curie–Weiss temperatures (S + 1)/S times as large as these classical ones.", "With a U the couplings and magnons may still be too strong. Classical spins order too low, which can hide that in the temperature.", "The remaining notes are on the crystal's structure and ground state.", "In our tests on oxides, the gap in r²SCAN with a U missed measured ones by 0.5 eV on average, and was about as often too wide as too narrow.", "r²SCAN+U can choose the wrong magnetic order, or give one to a crystal that really has none.", "With a U, an order of the d orbitals can distort a crystal far more than it really does."], "structure": {"cell": {"a": 5.915, "c": 14.672}, "sites": [["Zn", "6c", 0, 0, 0.3744], ["Ga", "3a", 0, 0, 0], ["V", "9d", 0.5, 0, 0.5], ["O", "6c", 0, 0, 0.2387], ["O", "18f", 0.0298, 0.5068, 0.7513]], "relaxed_in": "r²SCAN+U (U = 1 eV on V)", "starting_structure": "a guess, made by putting other elements into another crystal's structure, and relaxing or resizing it with learned potentials"}, "values": {"neel_temperature_K": 45, "mean_field_temperature_K": 76, "curie_weiss_temperature_K": 46, "model_keeps_the_order": true, "magnon_bandwidth_meV": 31, "fastest_magnon_speed_km_per_s": 2.8, "slowest_magnon_speed_km_per_s": 1.9, "mean_spins_with_what_they_induce_μB": {"V": 2.0}, "chief_couplings": [{"pair": "V–V", "distance_Å": 2.96, "neighbours": 4, "spins": "parallel", "J_meV": 4.83}, {"pair": "V–V", "distance_Å": 5.12, "neighbours": 4, "spins": "parallel", "J_meV": -0.26}, {"pair": "V–V", "distance_Å": 5.18, "neighbours": 4, "spins": "opposed", "J_meV": -0.53}, {"pair": "V–V", "distance_Å": 5.91, "neighbours": 2, "spins": "parallel", "J_meV": -1.22}, {"pair": "V–V", "distance_Å": 5.91, "neighbours": 2, "spins": "parallel", "J_meV": 0.18}, {"pair": "V–V", "distance_Å": 5.91, "neighbours": 2, "spins": "parallel", "J_meV": -0.17}, {"pair": "V–V", "distance_Å": 5.97, "neighbours": 4, "spins": "opposed", "J_meV": -0.45}, {"pair": "V–V", "distance_Å": 5.97, "neighbours": 2, "spins": "opposed", "J_meV": 0.05}]}, "ground_state": {"method": "r²SCAN+U", "program": "dft", "energy_above_hull_meV_per_atom": 8, "magnetic_order": "antiferromagnetic"}, "notes_on_the_results": {"notes": ["They are fitted to E = −Σ J e·e over pairs of unit vectors, so a positive J favours parallel spins. There are 11 couplings, out to 6.7 Å, which take in those of longer bonds. Of the couplings, 2 are too small to tell from none, and taken as none. The fit misses the energies by 0.02 meV per spin, where those energies span 15 meV per spin.", "All of one atom's couplings add up to: V +19.6 meV. In such a sum each counts as positive where it favours this order. In the model, parallel spins lie 3.8 meV per spin above this order, with the structure held.", "In the model this order is stable against every small turn, so no spiral, canting or other order lies lower.", "The remaining notes are on the crystal's structure and ground state.", "The crystal's structure is within 0.1 Å of space group R-3m.", "The crystal's relaxation began in space group R-3m with 14 atoms in the primitive cell, and didn't keep that symmetry."]}, "run_times": {"this_property": ["r²SCAN+U single point, 2 runs (28 atoms, 32 k-points, spin-polarised): 16 to 26 s each on 4 vCPUs (AMD EPYC).", "r²SCAN+U single point, 16 runs (spin-polarised): from 15 s (28 atoms, 32 k-points) to 72 s (56 atoms, 16 k-points) on 16 vCPUs (AMD EPYC), summing to 12 min.", "UppASD, classical Heisenberg Monte Carlo temperature scan with the model's ground state and spin waves (6 spins and 72 couplings per cell, supercells of some thousands of spins): 17 s on 16 vCPUs (Intel Xeon).", "Together these used 3.2 vCPU-hours."]}}